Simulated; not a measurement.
{"formula": "Zr2GaC", "space_group": "R3m", "property": "electric field gradients and quadrupole couplings", "method": {"name": "r²SCAN", "program": "dft", "known_error": "In our tests on 74 crystals, 83 quadrupole couplings of various elements lay typically 10% from the measured ones, and within 25% four times in five, though small ones can be far off."}, "notes": ["The gradients are for atoms at rest. Vzz is the tensor's principal value of largest size. A coupling is the size of eQVzz/h, for the isotope's tabulated quadrupole moment Q (Stone, IAEA, INDC(NDS)-0833, 2021). A site's number counts its element's sites in the structure's order."], "caution": "Some of these results are doubtful; see the notes after them.", "values": {"sites": {"Zr1": {"Vzz_1e21_V_per_m2": 4.11, "asymmetry": 0.0, "isotope": "91Zr", "quadrupole_coupling_size_MHz": 17.5, "highest_NQR_line_MHz": 5.24}, "Zr2": {"Vzz_1e21_V_per_m2": 1.84, "asymmetry": 0.0, "isotope": "91Zr", "quadrupole_coupling_size_MHz": 7.83, "highest_NQR_line_MHz": 2.35}, "Ga": {"Vzz_1e21_V_per_m2": -17.2, "asymmetry": 0.0, "Vzz_axis": "along c", "isotope": "69Ga", "quadrupole_coupling_size_MHz": 71.0, "highest_NQR_line_MHz": 35.5}, "C": {"Vzz_1e21_V_per_m2": 0.32, "asymmetry": 0.0}}}, "structure": {"cell": {"a": 3.317, "c": 21.455}, "sites": [["Zr", "3a", 0, 0, 0], ["Zr", "3a", 0, 0, 0.2152], ["Ga", "3a", 0, 0, 0.441], ["C", "3a", 0, 0, 0.6091]], "relaxed_in": "r²SCAN", "starting_structure": "a calculated one from the Alexandria database"}, "ground_state": {"method": "r²SCAN", "program": "dft", "energy_above_hull_meV_per_atom": 71, "magnetic_order": "none"}, "notes_on_the_results": {"notes": ["By Löwdin's projections, Ga's p orbital along the axis of Vzz holds 1.06 electrons, and the two across it 0.63 each on average. These counts move charge from anions to cations, so they compare only between sites with like neighbours, and to about 0.03 electron. In our tests such counts followed large changes of a gradient, but not always those of about 10%.", "At Zr1, Zr2 and C, a coarser mesh of k-points may change the gradient by up to a quarter, or by 0.04 × 10²¹ V/m² where it is small.", "The remaining notes are on the crystal's structure and ground state.", "Another structure of this formula, one built by analogy in space group P6_3/mmc, lies 33 meV per atom below the crystal."]}, "run_times": {"this_property": ["r²SCAN single point with electric field gradients (4 atoms, 17,150 k-points): 26 s on 16 vCPUs (AMD EPYC).", "r²SCAN single point with electric field gradients (4 atoms, 6,250 k-points): 41 s on 4 vCPUs (AMD EPYC).", "r²SCAN single point (4 atoms, 3,200 k-points): 33 s on 4 vCPUs (AMD EPYC).", "Together these used 12 vCPU-minutes."]}}